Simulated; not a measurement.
{"formula": "C4H9N", "space_group": "P2_1/c", "property": "Bader charges", "method": {"name": "r²SCAN+rVV10, with Bader's analysis of the density", "program": "our DFT code", "known_error": "In our tests on over 100 crystals, our DFT code's and VASP's mean charges of an element differed by 0.01 e in the median, and by about 0.3 e at most, in perchlorates, where our DFT code's match a calculation with all the electrons."}, "notes": ["Sites are numbered by element in the order of the structure's list, and are given only where an element's atoms differ by 0.05 e or more.", "A Bader charge is not an oxidation state: in a salt it's usually smaller, and in an alloy it also counts how the atoms share the space.", "Our own script averages the atoms' charges, and gives any maximum of the density on a bond between two like atoms of a non-metal or metalloid to those atoms.", "The remaining notes are on the crystal's structure and ground state.", "In a crystal of molecules, the gap in r²SCAN+rVV10 was typically 35 to 45% narrower than by G₀W₀ in our tests."], "values": {"mean_charges_e": {"C": 0.17, "H": 0.05, "N": -1.1}, "charges_of_unlike_sites_e": {"C1": 0.0, "C2": 0.0, "C3": 0.34, "C4": 0.34, "H1": 0.0, "H2": 0.0, "H3": 0.0, "H4": -0.01, "H5": 0.0, "H6": -0.01, "H7": 0.01, "H8": 0.01, "H9": 0.42}, "mean_basin_volumes_Å3": {"C": 8.4, "H": 6.3, "N": 13.6}}, "structure": {"cell": {"a": 8.429, "b": 5.148, "c": 10.277, "beta": 111.3}, "sites": [["C", "4e", 0.1484, 0.1973, 0.1984], ["C", "4e", 0.1731, 0.2383, 0.5601], ["C", "4e", 0.2693, 0.5336, 0.759], ["C", "4e", 0.3068, 0.0627, 0.0532], ["H", "4e", 0.0165, 0.1502, 0.1832], ["H", "4e", 0.0547, 0.251, 0.4694], ["H", "4e", 0.1857, 0.1379, 0.7698], ["H", "4e", 0.2001, 0.7175, 0.7285], ["H", "4e", 0.2217, 0.0407, 0.563], ["H", "4e", 0.2434, 0.6065, 0.4914], ["H", "4e", 0.3276, 0.5309, 0.8729], ["H", "4e", 0.3944, 0.1407, 0.0066], ["H", "4e", 0.4803, 0.13, 0.2454], ["N", "4e", 0.4009, 0.5214, 0.6971]], "relaxed_in": "r²SCAN+rVV10", "starting_structure": "a measured one from the Crystallography Open Database"}, "ground_state": {"method": "r²SCAN+rVV10", "program": "our DFT code", "energy_above_hull_meV_per_atom": 102, "magnetic_order": "none"}, "notes_on_the_results": {"notes": ["The remaining notes are on the crystal's structure and ground state.", "Its volume ends 8% smaller than in the measured structure from which it began. The calculation leaves out thermal and zero-point expansion."]}, "run_times": {"this_property": ["Our DFT code, r²SCAN+rVV10 single point with Bader charges (56 atoms, 96 k-points): 14 s on 16 vCPUs (AMD EPYC)."]}}